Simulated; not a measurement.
{"formula": "MgCdSi2As4", "space_group": "I-4", "property": "Seebeck coefficient against doping and temperature", "of": {"carriers": "electrons"}, "method": {"name": "Boltzmann equation at a constant relaxation time, on HSE06's bands with spin–orbit coupling, as our own script fitted them to its levels and r²SCAN's", "program": "The DFT code and BoltzTraP2 26.3.1"}, "notes": ["Each mass is that of one parabolic band with as many electrons and the same conductivity or Seebeck coefficient.", "The values without an axis are for grains of all orientations side by side.", "While one sign of carrier conducts, the coefficient depends on how the relaxation time changes with energy, and not on its length. The second set of values has scattering in proportion to the density of states, which in doped crystals missed measurements by more, nearly always falling short, and sometimes had the wrong sign.", "Doping only moves the Fermi level in the static crystal's bands, which is crude at 10²¹ per cm³. Phonon drag and polarons are left out, and whether the crystal can be so doped or so heated isn't calculated.", "The remaining notes are on the crystal's structure and ground state.", "The gap in r²SCAN is typically 20 to 30% too narrow, by our tests."], "caution": "Some of these results are doubtful; see the notes after them.", "values": {"net_doping_per_cm3": [1e+18, 1e+19, 1e+20, 1e+21], "seebeck_coefficient_microvolt_per_K": {"300 K": [-373, -187, -75, -38], "600 K": [-492, -301, -160, -78], "900 K": [-591, -396, -230, -112]}, "seebeck_coefficient_with_scattering_by_density_of_states_microvolt_per_K": {"300 K": [-328, -147, -19, -7], "600 K": [-415, -222, -58, -16], "900 K": [-474, -279, -103, -24]}, "seebeck_coefficient_by_axis_microvolt_per_K": {"a": {"300 K": [-373, -185, -69, -38], "600 K": [-482, -291, -148, -78], "900 K": [-577, -383, -218, -113]}, "c": {"300 K": [-374, -196, -95, -39], "600 K": [-526, -337, -192, -78], "900 K": [-628, -433, -256, -110]}}, "conductivity_over_relaxation_time_1e18_per_ohm_m_s": {"300 K": [0.083, 0.8, 7.6, 68], "600 K": [0.078, 0.77, 7.5, 66], "900 K": [0.075, 0.74, 7.2, 62]}, "conductivity_over_relaxation_time_by_axis_1e18_per_ohm_m_s": {"a": {"300 K": [0.1, 0.97, 8.5, 65], "600 K": [0.091, 0.9, 8.2, 64], "900 K": [0.082, 0.81, 7.6, 61]}, "c": {"300 K": [0.048, 0.46, 5.7, 74], "600 K": [0.052, 0.53, 6.3, 71], "900 K": [0.059, 0.6, 6.5, 66]}}, "undoped_seebeck_coefficient_microvolt_per_K": {"900 K": -366}, "undoped_seebeck_coefficient_with_scattering_by_density_of_states_microvolt_per_K": {"900 K": -719}, "undoped_seebeck_coefficient_by_axis_microvolt_per_K": {"a": {"900 K": -425}, "c": {"900 K": -224}}, "undoped_conductivity_over_relaxation_time_1e18_per_ohm_m_s": {"900 K": 5.7e-05}, "undoped_conductivity_over_relaxation_time_by_axis_1e18_per_ohm_m_s": {"a": {"900 K": 6.1e-05}, "c": {"900 K": 5.1e-05}}, "undoped_carriers_of_each_sign_per_cm3": {"900 K": 510000000000000.0}, "fermi_level_above_the_conduction_band_bottom_eV": {"300 K": [-0.05, 0.02, 0.18, 0.44], "600 K": [-0.16, -0.03, 0.15, 0.43], "900 K": [-0.3, -0.11, 0.1, 0.4]}, "conductivity_mass_in_electron_masses": {"300 K": [0.34, 0.35, 0.37, 0.41], "600 K": [0.36, 0.36, 0.37, 0.43], "900 K": [0.38, 0.38, 0.39, 0.45]}, "seebeck_mass_in_electron_masses": {"300 K": [0.39, 0.4, 0.56, 1.3], "600 K": [0.5, 0.51, 0.72, 1.4], "900 K": [0.71, 0.73, 0.89, 1.4]}, "highest_power_factor_over_relaxation_time_1e10_W_per_m_K2_s": {"300 K": 12, "600 K": 41, "900 K": 78}, "doping_at_that_power_factor_per_cm3": {"300 K": 4e+20, "600 K": 1e+21, "900 K": 1e+21}, "seebeck_coefficient_at_that_power_factor_microvolt_per_K": {"300 K": -62, "600 K": -78, "900 K": -112}, "with_a_coefficient_of_at_least_100_microvolt_per_K": {"highest_power_factor_over_relaxation_time_1e10_W_per_m_K2_s": {"300 K": 3.2, "600 K": 39}, "doping_at_that_power_factor_per_cm3": {"300 K": 4e+19, "600 K": 5e+20}, "seebeck_coefficient_at_that_power_factor_microvolt_per_K": {"300 K": -100, "600 K": -101}}, "gap_of_these_bands_eV": 1.84}, "structure": {"cell": {"a": 5.913, "c": 10.823}, "sites": [["Mg", "2a", 0, 0, 0], ["Cd", "2c", 0, 0.5, 0.25], ["Si", "2b", 0, 0, 0.5], ["Si", "2d", 0, 0.5, 0.75], ["As", "8g", 0.2114, 0.2535, 0.6229]], "relaxed_in": "r²SCAN", "starting_structure": "a calculated one from the Open Quantum Materials Database"}, "ground_state": {"method": "r²SCAN", "program": "dft", "energy_above_hull_meV_per_atom": 0, "magnetic_order": "none"}, "notes_on_the_results": {"notes": ["The bands are r²SCAN's, corrected by a fit to HSE06's own levels at 52 k-points. Near the edges the fit misses a point that is left out of it by about 1 meV, on average.", "The bands have a gap of 1.84 eV, against a gap of 1.53 eV in r²SCAN with spin–orbit coupling.", "Within 0.3 eV of their bottom, the conduction bands have minima at a point near k = (0, 0, 0.08) (2 valleys), at Γ (one valley, 0.12 eV higher), at a point near k = (0.18, 0, 0.99) (4 valleys, 0.22 eV higher) and at the zone-boundary point k = (0.5, 0.5, 0) (2 valleys, 0.27 eV higher). Here k is in the reciprocal axes of the conventional cell. Valleys with a barrier of under 15 meV between them count as one. Where two bands cross, the interpolation can make the crossing look like a valley.", "The sums count the calculated bands' states within 1.2 eV of the band edges, with BoltzTraP2's limit on the Fermi function's argument (fd._FD_XMAX) set to 60. For the second set, our script finds the mean squared velocity at each energy in bins of 0.005 meV, on up to eight randomly shifted k-meshes.", "BoltzTraP2 interpolated the bands from 344 k-points that symmetry leaves distinct, and misses further points near the edges by about 4 meV. As a check, the sums were repeated with those further points in the interpolation, with other random shifts. That changes the given tables of Seebeck coefficients and conductivities by 4% or less, with a coefficient's size taken as at least 86 μV/K and at most 500.", "The undoped values hang on the gap, and the coefficient above all on the assumption that electrons and holes have the same relaxation time. At 900 K they hold only for a perfect crystal, since a real one's defects can outnumber so few carriers. At 300 and 600 K so few carriers cross the gap that they aren't given.", "The highest power factor is sought among the dopings of 10¹⁷ to 10²¹ per cm³ that give the coefficient the carriers' own sign, and leave the Fermi level within 0.5 eV of the gap. At 600 and 900 K it is still rising at one of those limits. At 300 and 600 K its coefficient is under 100 μV/K in size, so the carriers' own conduction of heat would leave a poor thermoelectric."], "on_the_method": {"known_error": "In our only tests with gaps over 1 eV in r²SCAN, on three oxides and TiCoSb, whose gaps reach 2.2 eV, it fell short of all 14 measured coefficients, typically by a third."}}, "run_times": {"this_property": ["r²SCAN+SOC single point with band energies, 7 runs (8 atoms, 4×4×4 k-mesh): from 11 s (bands at 11 k-points) to 36 s (bands at 92 k-points) on 16 vCPUs (AMD EPYC), summing to 2.8 min.", "r²SCAN+SOC single point with band energies, 2 runs (8 atoms, 4×4×4 k-mesh): 26 s (bands at 5 k-points) and 34 s (bands at 9 k-points) on 4 vCPUs (AMD EPYC).", "Gaussian-process model of a hybrid's correction to the bands, 3 runs: 2 to 3 s each on 4 vCPUs (AMD EPYC), summing to 8 s.", "HSE06+SOC single point with band energies, 2 runs (8 atoms, 16 k-points, light settings): 4.0 min (bands at 27 k-points) and 4.0 min (bands at 20 k-points) on 16 vCPUs (AMD EPYC).", "BoltzTraP2, band interpolation and Boltzmann transport, 2 runs (8 atoms, 16 bands): 28 s (376 irreducible k-points) and 29 s (344 irreducible k-points) on 4 vCPUs (AMD EPYC).", "BoltzTraP2, band interpolation and search for valleys (8 atoms, 16 bands, 344 irreducible k-points): 13 s on 4 vCPUs (AMD EPYC).", "Together these used 3.0 vCPU-hours."]}}